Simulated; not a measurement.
{"fragment": "CH3CC", "formula": "C3H3", "face": "CoAl(110)", "about": "Part of a network of reactions for the thermal atomic layer deposition of CoAl on itself. The slab was cut from the crystal at rev-vdW-DF2's lattice (a = 2.839 Å), and is 6.2 Å thick, with its lowest 50% of atoms held and Al and Co outermost. It's the face that NiAl and RhAl have lowest in rev-vdW-DF2, and its surface energy is 5% above that of CoAl's own lowest, (210), at the middle of the film's range of chemical potentials. In rev-vdW-DF2's tests of this slab with Cl, CO and an adatom, a finer k-mesh than the energies' moved an energy of adsorption by up to 0.02 eV (0.8%), a wider cell (where the site was the same) by 0.006 eV (0.3%), and more held layers by 0.04 eV (1.9%), where the percentages are of those energies' mean size. The clean slab has no moment in rev-vdW-DF2, but r²SCAN+rVV10 has a magnetic state that is 41 meV an atom lower, which isn't used.", "method": "Plane-wave PAW DFT. rev-vdW-DF2 made the structures and vibrations, from starts that learned potentials proposed, and r²SCAN+rVV10, optB88-vdW and RPBE are single points on those structures. optB88-vdW is close kin to rev-vdW-DF2, so their agreement shows little, and RPBE has no dispersion, so it binds large fragments too weakly. A star marks what is adsorbed. Each fragment is alone in its cell on a clean face, where a film that grows is crowded and rough. Energies are electronic, with no zero-point energy unless they say so. The slab is Al32Co32, with its lowest 32 atoms held, in a cell of 0.91 nm² by 22.5 Å, with a dipole correction. Its k-mesh is 2×2 shifted for structures and 3×3 shifted for energies, which are extrapolated from a Gaussian smearing of 0.2 eV. Each energy had a search for lower electronic states. rev-vdW-DF2's also tested for a magnet, and the other methods have spin only where it found one. Free molecules and solids were relaxed in rev-vdW-DF2 too, in cells and meshes of their own, and each method has one cutoff for them and the slab. Atoms count as bonded within 1.22 times the sum of their covalent radii plus 0.1 Å, and hollows of different stacking aren't told apart. Wavenumbers are with the slab held still, so by the reduced mass the stretch of a bond to one of its atoms is too low, by up to about half where that atom is much the lighter.", "search": "The learned potential PET-MAD relaxed 112 starts, which were made by docking it at random sites. It then tried 64 changes to the lowest. Another learned potential relaxed 144 more starts. DFT relaxed 4 of the proposed structures.", "known_errors": ["Against 9 binding energies of H, O and small molecules on Ru, Rh and Ir, derived from measurements, the mean absolute error was 0.33 eV (29% of the mean size) in rev-vdW-DF2, 0.49 (43%) in r²SCAN+rVV10, 0.33 (29%) in optB88-vdW and 0.29 (25%) in RPBE. In rev-vdW-DF2, all of them were too strong. RPBE's error is mostly that of NH₃ and two alkanes, which it binds too weakly or not at all. In rev-vdW-DF2, 7 differences between them of over 0.2 eV (0.61 on average) were 25% off, and 100% had the right sign. So rev-vdW-DF2 missed our pass mark (0.2 eV and 25%, with differences under 50% off and 85% right in sign). Trends between faces are barely tested. No measured case had a halogen, a precursor or a large ligand, or was on Mo or a compound.", "A random 75 early fragments were searched again, about three times as hard and from another seed. In rev-vdW-DF2 that found a state over 0.1 eV lower (3% of a mean formation energy) in 6 of them, by at most 0.8 eV. The larger ones among them had had about 50 to 65 starts on PET-MAD, where later ones have 112."], "formation_energy_eV": {"reaction": "3 CH4(g) → CH3CC* + 4.5 H2(g)", "rev-vdW-DF2": 2.77, "r²SCAN+rVV10": 2.99, "optB88-vdW": 2.81, "RPBE": 3.64, "range": "0.87 eV, 29% of their mean size (0.22 eV without RPBE)", "signs": "agree"}, "in_rev-vdW-DF2": {"bonded": "C to 1 Al and 2 Co; C to 1 Al and 1 Co", "bonds_to_the_slab_Å": {"C1–Co(s)": [1.81, 2.09], "C1–Al(s)": [2.19], "C2–Co(s)": [2.0], "C2–Al(s)": [2.49]}, "own_bonds_Å": {"C1–C2": 1.31, "C2–C3": 1.48, "C3–H4": 1.1, "C3–H5": 1.1, "C3–H6": 1.1}, "bader_charge_e": -0.96, "bader_charges_e": {"C1": -0.75, "C2": -0.37, "C3": 0.06, "H4": 0.04, "H5": 0.02, "H6": 0.03}, "work_function_eV": {"clean": 5.0, "with_it": 4.49}, "d_band_centre_of_the_bonded_atoms_when_clean_eV": -0.72, "largest_move_of_a_slab_atom_Å": 0.13, "wavenumbers_cm-1": "59 108 141 235 293 310 342 532 927 985 1015 1348 1410 1416 1663 2919 2976 3000", "poses_and_their_eV_above_it_on_the_structures_mesh": [["C to 1 Al and 2 Co; C to 1 Al and 1 Co", 0.0], ["C to 1 Al and 2 Co (×2)", 0.09]], "structure_Å": "C1 0.00 0.00 1.20; C2 -0.39 -1.13 1.75; C3 -0.48 -1.87 3.02; H4 -1.53 -1.89 3.36; H5 -0.17 -2.92 2.91; H6 0.14 -1.40 3.80; Al(s) 1.41 -1.19 0.02; Co(s) 0.44 1.15 -0.13; Co(s) -1.19 -1.13 -0.09"}, "run_times": ["a search for a fragment's poses with the learned potential PET-MAD (70 atoms): 509 s on 16 vCPUs (AMD EPYC).", "relaxations with a learned potential, and not DFT (70 atoms): 29 s on one shared H100.", "rev-vdW-DF2 relaxation of a slab, 5 runs (64 to 70 atoms): 17 to 101 s each on 16 vCPUs (AMD EPYC).", "rev-vdW-DF2 single point on a slab, with a search for lower electronic states, 4 runs (64 to 70 atoms): 11 to 660 s each on 16 vCPUs (AMD EPYC).", "r²SCAN+rVV10 single point on a slab, with a search for lower electronic states, 2 runs (64 to 70 atoms): 62 to 123 s each on 16 vCPUs (AMD EPYC).", "optB88-vdW single point on a slab, with a search for lower electronic states, 2 runs (64 to 70 atoms): 23 to 35 s each on 16 vCPUs (AMD EPYC).", "RPBE single point on a slab, with a search for lower electronic states, 2 runs (64 to 70 atoms): 15 to 33 s each on 16 vCPUs (AMD EPYC).", "rev-vdW-DF2 force constants of an adsorbate by finite differences in the DFT code (70 atoms): 521 s on 16 vCPUs (AMD EPYC)."]}